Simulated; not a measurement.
{"material": "amorphous SiO₂/largely crystalline HfO₂ with an oxide layer of 75% Ce and 25% Sc", "family": "dipole layers between amorphous silica and largely crystalline hafnia", "design": {"dopant": "Ce", "codopant": "Sc", "share": 25}, "added_cations_1e14_per_cm2": {"Ce": 5.44, "Sc": 1.81}, "method": "Learned potentials made this structure. NEP89 quenched the two films, and PET-MAD relaxed them, and then, with every mass set to 25 u, melted the middle of the stack at 5000 K, held it at 3200 K for 4.5 ps, cooled it to 1400 K in 9 ps and then to 100 K, and relaxed it. r²SCAN at 500 eV (PAW, Γ point, dipole correction) then relaxed it for up to 12 steps, towards 0.12 eV/Å. Atoms tagged 0 stayed where the potentials put them, and those tagged 2 moved as one body. The undoped stacks' and crystalline oxides' values were calculated beforehand in the DFT code, with the same PAW files. A threshold shift is the vacuum step of a blank, which is the same stack with a layer of HfO₂, less this stack's.", "check_against_measurements": "This method missed its check: for six elements, differences between mean shifts were 0.32 V off, where 0.25 was allowed and predicting no change gives 0.44. That supports a large change's direction, and not its size. The other quantities are unchecked. No measured shift was compared for Ce. Measured with Sc alone, in other stacks: −0.05 V for a whole film of its oxide, with fixed charge taken out (Adachi et al., ECS Transactions 11(4), 157, 2007).", "limits": "There is no silicon channel, gate metal or fixed charge, and the layer was put at the interface by hand. The potentials have no explicit long-range electrostatics. PET-MAD's energies favour large dipoles more than r²SCAN's do, so it probably exaggerates differences between layers. The slab's free faces can set its gap. The melt's height is fixed by an assumed volume for each oxide, which the added thickness mostly repeats.", "note": "This is one small glass. Its step scatters from glass to glass by 0.6 to 1.2 V, depending on the layer, so only the mean of many is a prediction. A state's shares are as the DFT code divides it among the atoms, and another division would give other shares.", "zero_of_the_shifts": "The blank only adds HfO₂ to HfO₂, which should shift nothing, yet its vacuum step lies 0.26 ± 0.05 V from that of the stack with no layer, for an unknown cause. So the zero of these shifts is unsure by about that much, and those from the blank were mostly more negative than the measured ones.", "threshold_shift_of_all_cells_V": {"mean": -0.376, "standard_error": 0.057, "cells": 125, "mean_from_the_stack_with_no_layer": -0.111}, "r2SCAN": {"vacuum_step_hafnia_less_silica_eV": -1.706, "slab_gap_eV": 1.481, "highest_filled_state_shares": {"O": 0.86, "Si": 0.01, "Hf": 0.01, "Ce": 0.11, "Sc": 0.01}, "lowest_empty_state_shares": {"O": 0.03, "Si": 0.0, "Hf": 0.0, "Ce": 0.97, "Sc": 0.0}, "threshold_shift_V": 0.066, "largest_force_left_eV_per_angstrom": 0.768, "dopants": {"Ce": {"effective_coordination_number": 4.52, "oxygen_bond_angstrom": 2.193, "share_of_its_oxygens_on_Si": 0.38, "share_of_its_oxygens_on_Hf": 0.5}, "Sc": {"effective_coordination_number": 4.98, "oxygen_bond_angstrom": 2.078, "share_of_its_oxygens_on_Si": 0.64, "share_of_its_oxygens_on_Hf": 0.18}}, "Si_O_Si_bridges": 41, "oxygens_on_one_Si": 14, "O_O_bonds": 0}, "HSE06_on_that_structure": {"vacuum_step_hafnia_less_silica_eV": -1.81, "slab_gap_eV": 3.101}, "structure_from_the_learned_potentials": {"cell_angstrom": [10.5, 10.5, 29.0], "elements": "O O Si O Si O Si O O O O Si O Si O O Si O O O O O O Si O O O O Si O O O Si Si Si O O Si O O Si O Si O O Si Si O O Si O Si Si O Si Si O O O O O O O O O O O Si O O Si Si O O Hf Hf O O O Hf Hf O O O O Hf Hf O Hf O Hf Hf O O O O O O O Hf Hf O O O O O O O O O Hf Hf O O O Hf Hf O O Hf O Hf O O O O Hf O Hf Hf O Hf Hf O O O O O Hf O Hf O O O O O Ce O O O O O Ce Ce Ce O O O O O Ce O Sc Ce O Sc O", "tags": "00001100111011010101000000110000100001011011001110101111010001100100101011122122111212212221211121221111211112211212122221222111222112221212122111111111111111111111111", "positions_angstrom": [[2.664, 7.051, 7.338], [5.564, 3.476, 7.809], [6.219, 0.589, 6.839], [2.446, 10.055, 8.749], [9.419, 1.813, 16.531], [6.562, 0.186, 10.158], [6.163, 3.412, 6.308], [1.375, 8.033, 5.305], [9.048, 10.025, 11.999], [6.583, 6.782, 9.886], [1.126, 5.745, 10.702], [8.824, 4.387, 7.126], [5.231, 6.329, 12.191], [4.247, 2.562, 11.678], [7.292, 1.156, 7.951], [7.291, 7.948, 12.11], [5.41, 6.345, 5.815], [3.581, 6.911, 9.8], [6.736, 7.254, 5.506], [2.386, 7.354, 12.272], [0.376, 8.959, 7.556], [8.032, 5.595, 7.806], [9.531, 3.603, 8.367], [0.558, 3.048, 8.389], [3.46, 4.846, 8.387], [6.916, 9.828, 6.104], [2.893, 2.995, 12.395], [6.84, 2.864, 10.07], [0.179, 8.973, 5.958], [4.008, 6.889, 5.121], [3.392, 2.081, 8.409], [5.607, 4.732, 5.491], [10.011, 6.028, 11.084], [7.649, 8.38, 6.296], [3.836, 6.4, 8.265], [9.908, 4.815, 5.986], [5.872, 1.86, 5.842], [7.818, 9.362, 12.783], [5.21, 6.528, 7.414], [1.275, 8.074, 9.904], [9.893, 0.581, 11.085], [7.77, 8.082, 7.907], [5.943, 7.404, 11.265], [9.193, 6.735, 9.856], [9.162, 8.438, 5.659], [3.307, 0.58, 7.787], [7.887, 6.795, 8.892], [4.368, 0.921, 11.452], [6.443, 10.317, 12.727], [0.934, 4.253, 5.88], [2.648, 1.033, 15.06], [4.21, 3.451, 8.673], [7.366, 1.451, 9.531], [10.289, 2.518, 15.385], [1.028, 9.349, 8.988], [5.524, 10.314, 11.323], [0.987, 2.714, 5.259], [4.389, 3.401, 10.296], [1.383, 4.032, 7.41], [1.86, 5.415, 5.247], [4.829, 0.07, 7.535], [0.239, 1.534, 12.1], [8.818, 1.502, 10.289], [2.594, 0.757, 6.332], [7.766, 3.491, 6.327], [5.487, 2.916, 12.735], [0.278, 0.039, 5.451], [2.464, 6.873, 5.718], [5.082, 8.788, 11.063], [0.528, 1.597, 7.64], [2.201, 7.044, 10.724], [1.073, 1.298, 6.11], [6.356, 6.498, 15.252], [5.387, 0.353, 16.024], [8.811, 5.224, 19.529], [2.494, 8.657, 23.458], [1.023, 8.66, 22.065], [10.092, 2.129, 18.009], [8.994, 8.668, 21.858], [2.496, 1.655, 23.458], [8.928, 8.742, 19.699], [10.095, 10.434, 20.261], [5.165, 8.693, 18.103], [1.348, 10.408, 23.879], [1.028, 7.474, 16.36], [2.495, 5.153, 23.456], [10.411, 3.406, 22.343], [2.254, 5.526, 18.726], [7.748, 5.158, 23.442], [3.793, 6.905, 23.828], [5.158, 6.907, 22.352], [4.0, 1.705, 19.751], [3.792, 10.406, 23.833], [2.186, 8.354, 19.124], [4.842, 10.394, 20.254], [8.068, 1.969, 13.538], [8.994, 1.657, 21.86], [7.556, 8.858, 16.956], [1.026, 5.155, 22.06], [5.156, 10.407, 22.355], [3.91, 4.997, 19.702], [4.717, 6.845, 20.211], [2.604, 3.24, 19.791], [9.94, 8.529, 18.034], [3.74, 8.661, 21.872], [0.487, 9.255, 14.459], [10.178, 6.97, 20.172], [7.755, 3.267, 19.423], [9.328, 6.78, 15.294], [6.27, 8.658, 22.059], [5.159, 3.406, 22.352], [1.148, 3.687, 18.475], [10.244, 3.408, 20.208], [6.272, 1.655, 22.066], [7.74, 5.078, 17.667], [10.413, 6.907, 22.341], [3.95, 8.63, 19.728], [9.045, 6.91, 23.81], [6.602, 10.405, 23.877], [7.747, 8.658, 23.444], [8.998, 5.159, 21.857], [9.682, 8.645, 15.946], [1.348, 3.407, 23.879], [9.043, 10.41, 23.821], [3.744, 1.654, 21.872], [7.723, 7.042, 19.386], [3.612, 1.8, 16.566], [7.793, 2.118, 16.644], [7.75, 1.656, 23.448], [10.41, 10.41, 22.345], [3.792, 3.402, 23.828], [6.317, 10.252, 17.729], [9.047, 1.664, 19.759], [6.272, 5.158, 22.058], [6.603, 3.41, 23.873], [1.35, 6.904, 23.874], [5.138, 4.981, 18.081], [9.043, 3.409, 23.814], [0.935, 7.075, 18.275], [3.744, 5.153, 21.872], [6.476, 3.465, 17.785], [1.026, 1.658, 22.063], [6.604, 6.909, 23.872], [3.055, 0.856, 18.237], [5.482, 1.723, 18.274], [0.141, 10.306, 9.918], [6.551, 6.867, 17.332], [0.983, 4.789, 13.415], [5.086, 3.406, 20.26], [9.786, 6.806, 12.482], [9.618, 0.248, 16.137], [9.58, 4.462, 11.282], [0.696, 0.824, 14.336], [6.417, 1.577, 14.6], [4.981, 5.138, 14.027], [7.33, 4.909, 13.31], [1.134, 2.97, 9.853], [7.767, 0.043, 19.191], [3.365, 5.903, 14.724], [10.298, 5.222, 18.208], [1.216, 6.612, 14.062], [2.328, 3.226, 16.979], [8.074, 6.72, 13.868], [7.777, 3.431, 11.921], [5.28, 3.107, 15.886], [1.107, 3.551, 11.716], [8.176, 8.924, 14.27]]}, "structure_after_r2SCAN": {"cell_angstrom": [10.5, 10.5, 29.0], "elements": "O O Si O Si O Si O O O O Si O Si O O Si O O O O O O Si O O O O Si O O O Si Si Si O O Si O O Si O Si O O Si Si O O Si O Si Si O Si Si O O O O O O O O O O O Si O O Si Si O O Hf Hf O O O Hf Hf O O O O Hf Hf O Hf O Hf Hf O O O O O O O Hf Hf O O O O O O O O O Hf Hf O O O Hf Hf O O Hf O Hf O O O O Hf O Hf Hf O Hf Hf O O O O O Hf O Hf O O O O O Ce O O O O O Ce Ce Ce O O O O O Ce O Sc Ce O Sc O", "tags": "00001100111011010101000000110000100001011011001110101111010001100100101011122122111212212221211121221111211112211212122221222111222112221212122111111111111111111111111", "positions_angstrom": [[2.664, 7.051, 7.338], [5.564, 3.476, 7.809], [6.219, 0.589, 6.839], [2.446, 10.055, 8.749], [10.062, 1.976, 16.064], [6.676, 0.012, 10.139], [6.163, 3.412, 6.308], [1.375, 8.033, 5.305], [9.068, 9.928, 11.794], [6.72, 6.709, 9.91], [1.23, 5.824, 10.708], [8.824, 4.387, 7.126], [5.53, 6.007, 12.08], [4.227, 2.448, 11.682], [7.292, 1.156, 7.951], [7.405, 7.835, 12.2], [5.41, 6.345, 5.815], [3.66, 6.963, 9.763], [6.736, 7.254, 5.506], [2.664, 7.545, 12.14], [0.376, 8.959, 7.556], [8.032, 5.595, 7.806], [9.531, 3.603, 8.367], [0.558, 3.048, 8.389], [3.46, 4.846, 8.387], [6.916, 9.828, 6.104], [2.8, 2.57, 12.363], [6.676, 2.681, 10.046], [0.179, 8.973, 5.958], [4.008, 6.889, 5.121], [3.392, 2.081, 8.409], [5.607, 4.732, 5.491], [10.126, 6.053, 11.074], [7.649, 8.38, 6.296], [3.836, 6.4, 8.265], [9.908, 4.815, 5.986], [5.872, 1.86, 5.842], [7.964, 9.297, 12.742], [5.21, 6.528, 7.414], [1.292, 8.117, 9.9], [9.865, 0.587, 10.991], [7.77, 8.082, 7.907], [6.085, 7.288, 11.31], [9.296, 6.763, 9.836], [9.162, 8.438, 5.659], [3.307, 0.58, 7.787], [7.984, 6.81, 8.876], [4.52, 0.829, 11.439], [6.607, 10.265, 12.735], [0.934, 4.253, 5.88], [3.381, 0.797, 14.801], [4.21, 3.451, 8.673], [7.382, 1.341, 9.536], [10.911, 2.538, 14.826], [1.027, 9.368, 8.963], [5.663, 10.215, 11.35], [0.987, 2.714, 5.259], [4.302, 3.375, 10.333], [1.383, 4.032, 7.41], [1.86, 5.415, 5.247], [4.829, 0.07, 7.535], [0.287, 1.414, 12.026], [8.844, 1.544, 10.185], [2.594, 0.757, 6.332], [7.766, 3.491, 6.327], [5.436, 2.989, 12.698], [0.278, 0.039, 5.451], [2.464, 6.873, 5.718], [5.217, 8.666, 11.187], [0.528, 1.597, 7.64], [2.288, 7.119, 10.656], [1.073, 1.298, 6.11], [6.565, 6.682, 15.077], [6.166, 0.434, 15.798], [9.568, 5.316, 19.174], [3.27, 8.776, 23.016], [1.8, 8.779, 21.622], [10.782, 2.285, 17.522], [9.77, 8.787, 21.415], [3.272, 1.774, 23.015], [9.563, 8.956, 19.232], [10.865, 10.56, 19.825], [5.802, 8.733, 17.697], [2.124, 10.527, 23.436], [1.313, 7.426, 15.941], [3.271, 5.272, 23.013], [11.188, 3.525, 21.9], [2.957, 5.601, 18.218], [8.525, 5.278, 23.0], [4.569, 7.025, 23.385], [5.934, 7.027, 21.91], [4.691, 1.837, 19.375], [4.568, 10.525, 23.39], [2.901, 8.367, 18.664], [5.68, 10.491, 19.76], [8.158, 2.242, 12.784], [9.771, 1.777, 21.418], [8.325, 9.1, 17.088], [1.803, 5.275, 21.617], [5.932, 10.526, 21.912], [4.608, 5.142, 19.246], [5.432, 6.968, 19.768], [3.335, 3.357, 19.346], [10.766, 8.779, 17.72], [4.516, 8.78, 21.43], [0.865, 9.241, 14.126], [10.948, 7.042, 19.73], [8.493, 3.344, 19.124], [9.177, 6.975, 15.627], [7.046, 8.778, 21.616], [5.935, 3.526, 21.909], [1.865, 3.788, 18.024], [11.036, 3.524, 19.772], [7.048, 1.775, 21.623], [8.413, 5.161, 17.445], [11.19, 7.027, 21.898], [4.62, 8.736, 19.302], [9.821, 7.03, 23.368], [7.378, 10.524, 23.434], [8.523, 8.778, 23.001], [9.774, 5.278, 21.415], [10.119, 8.804, 15.73], [2.124, 3.527, 23.436], [9.82, 10.529, 23.378], [4.52, 1.773, 21.429], [8.488, 7.149, 19.098], [4.282, 1.702, 16.251], [8.469, 2.426, 16.214], [8.526, 1.775, 23.005], [11.186, 10.529, 21.902], [4.568, 3.522, 23.385], [6.864, 10.399, 17.63], [9.83, 1.783, 19.338], [7.048, 5.278, 21.615], [7.379, 3.53, 23.431], [2.127, 7.024, 23.431], [5.816, 5.122, 17.636], [9.819, 3.528, 23.371], [1.56, 7.141, 17.906], [4.52, 5.272, 21.429], [7.171, 3.593, 17.554], [1.802, 1.778, 21.62], [7.38, 7.028, 23.429], [3.784, 0.787, 17.953], [6.127, 1.863, 17.915], [0.115, 10.341, 9.813], [7.35, 7.024, 17.055], [1.31, 4.804, 13.218], [5.83, 3.56, 19.789], [9.933, 6.805, 12.502], [10.13, 0.38, 15.779], [9.595, 4.517, 11.252], [1.457, 0.763, 13.944], [7.013, 1.78, 14.32], [5.243, 5.128, 14.211], [7.521, 4.82, 13.506], [1.138, 3.004, 9.849], [8.447, 0.289, 18.972], [3.578, 5.987, 14.688], [10.985, 5.288, 17.773], [1.615, 6.662, 13.838], [2.987, 3.147, 16.545], [8.31, 6.686, 13.904], [7.449, 3.926, 11.555], [5.8, 3.159, 15.609], [1.035, 3.426, 11.74], [8.491, 8.989, 14.203]]}, "run_times": ["melt and quench of 2 cells with the learned potential PET-MAD, 64 runs (167 atoms): 2,553 to 7,236 s each on 4 vCPUs (AMD EPYC, Intel Xeon).", "r²SCAN relaxation, 128 runs (167 atoms): 514 to 8,829 s each on 16 vCPUs (AMD EPYC, Intel Xeon).", "HSE06 single point, 4 runs (167 atoms): 463 to 1,348 s each on 16 vCPUs (AMD EPYC, Intel Xeon)."]}